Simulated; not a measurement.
{"formula": "Ni8GaSb2", "space_group": "C2/m", "property": "electric field gradients and quadrupole couplings", "method": {"name": "r²SCAN", "program": "our DFT code", "known_error": "In our tests on 74 crystals, 83 quadrupole couplings of various elements lay typically 10% from the measured ones, and within 25% four times in five, though small ones can be far off."}, "notes": ["The gradients are for atoms at rest. Vzz is the tensor's principal value of largest size. A coupling is the size of eQVzz/h, for the isotope's tabulated quadrupole moment Q (Stone, IAEA, INDC(NDS)-0833, 2021). A site's number counts its element's sites in the structure's order.", "Spin–orbit coupling is left out, which can move the gradients at and beside Sb. In our tests it moved some heavy elements' by next to nothing, and Bi's in Bi₂Se₃ by over half.", "The gradient at Ni1, Ni2, Ni3 and Ni4 is less sure than the known error says. In our repeats of gradients over 0.3 × 10²¹ V/m² that passed our other checks, our DFT code's and VASP's sizes differed by over a quarter at 17 of 48 sites of Ni and 12 of 44 of Ir, against 4% of all others."], "caution": "Some of these results are doubtful; see the notes after them.", "values": {"sites": {"Ni1": {"Vzz_1e21_V_per_m2": -1.94, "asymmetry": 0.59, "isotope": "61Ni", "quadrupole_coupling_size_MHz": 7.61, "highest_NQR_line_MHz": 4.02}, "Ni2": {"Vzz_1e21_V_per_m2": -1.42, "asymmetry": 0.69, "isotope": "61Ni", "quadrupole_coupling_size_MHz": 5.57, "highest_NQR_line_MHz": 3.0}, "Ni3": {"Vzz_1e21_V_per_m2": -2.75, "asymmetry": 0.7, "isotope": "61Ni", "quadrupole_coupling_size_MHz": 10.8, "highest_NQR_line_MHz": 5.81}, "Ni4": {"Vzz_1e21_V_per_m2": 1.19, "asymmetry": 0.45, "isotope": "61Ni", "quadrupole_coupling_size_MHz": 4.66, "highest_NQR_line_MHz": 2.41}, "Ga": {"Vzz_1e21_V_per_m2": -3.56, "asymmetry": 0.19, "isotope": "69Ga", "quadrupole_coupling_size_MHz": 14.7, "highest_NQR_line_MHz": 7.41}, "Sb": {"Vzz_1e21_V_per_m2": -9.92, "asymmetry": 0.92, "Vzz_axis": "towards a neighbouring Ni", "isotope": "121Sb", "quadrupole_coupling_size_MHz": 130, "highest_NQR_line_MHz": 34.9}}}, "structure": {"cell": {"a": 13.701, "b": 3.736, "c": 5.814, "beta": 110.7}, "sites": [["Ni", "4i", 0.0786, 0, 0.4471], ["Ni", "4i", 0.1655, 0, 0.92], ["Ni", "4i", 0.3565, 0, 0.7986], ["Ni", "4i", 0.468, 0, 0.2596], ["Ga", "2a", 0, 0, 0], ["Sb", "4i", 0.2989, 0, 0.3341]], "relaxed_in": "r²SCAN", "starting_structure": "a calculated one from the Alexandria database"}, "ground_state": {"method": "r²SCAN", "program": "our DFT code", "energy_above_hull_meV_per_atom": 105, "magnetic_order": "none"}, "notes_on_the_results": {"notes": ["By Löwdin's projections, Sb's p orbital along the axis of Vzz holds 1.27 electrons, and the two across it 1.18 each on average. These counts move charge from anions to cations, so they compare only between sites with like neighbours, and to about 0.03 electron. In our tests an imbalance of under 0.2 electron followed the gradient poorly.", "At Ni1, Ni2, Ni3, Ni4 and Ga, a coarser mesh of k-points may change the gradient by up to a quarter, or by 0.04 × 10²¹ V/m² where it is small.", "Where the asymmetry is near 1, Vzz's sign and axis say little."]}, "run_times": {"this_property": ["Our DFT code, r²SCAN single point with electric field gradients, 2 runs (11 atoms): 12 s (648 k-points) and 32 s (1,617 k-points) on 16 vCPUs (AMD EPYC).", "Our DFT code, r²SCAN single point (11 atoms, 648 k-points): 15 s on 16 vCPUs (AMD EPYC).", "Together these used 16 vCPU-minutes."]}}